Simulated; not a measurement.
{"formula": "C22H20Mn2N4O12P2", "space_group": "P-1", "property": "band gap and magnetic moments under pressure", "method": {"name": "r²SCAN+rVV10, from cells of slightly less and more volume with the shape and atoms relaxed, at 0 K", "program": "dft", "known_error": "In our tests of r²SCAN on nine mostly stiff crystals without moments, the gap's dE/d ln V was on average 1.0 eV from the measured one and its dE/dP 7 meV per GPa, though a soft crystal's error per GPa can be many times that, and those tests say nothing of a magnet's slopes."}, "notes": ["Its molecules, chains or layers are only weakly bound to one another, so the modulus, and any slope per GPa, is rough.", "The remaining notes are on the crystal's structure and ground state.", "Without a U, the gap in r²SCAN+rVV10 of a compound with moments on an open d shell can be several times too narrow.", "r²SCAN+rVV10 can choose the wrong magnetic order, or give one to a crystal that really has none."], "structure": {"cell": {"a": 7.841, "b": 9.284, "c": 9.383, "alpha": 94.81, "beta": 99.55, "gamma": 107.52}, "sites": [["N", "2i", 0.0543, 0.2947, 0.1304], ["N", "2i", 0.2188, 0.9338, 0.8105], ["H", "2i", 0.0874, 0.3701, 0.736], ["H", "2i", 0.1424, 0.8621, 0.2171], ["H", "2i", 0.2475, 0.7697, 0.4306], ["H", "2i", 0.2643, 0.4957, 0.2007], ["H", "2i", 0.2737, 0.0684, 0.1663], ["H", "2i", 0.2968, 0.5516, 0.9479], ["H", "2i", 0.3628, 0.04, 0.6626], ["H", "2i", 0.4141, 0.3819, 0.4006], ["H", "2i", 0.4464, 0.734, 0.1623], ["H", "2i", 0.5052, 0.2785, 0.101], ["Mn", "2i", 0.0027, 0.2577, 0.3499], ["C", "2i", 0.0495, 0.7814, 0.1272], ["C", "2i", 0.0586, 0.8052, 0.9837], ["C", "2i", 0.0704, 0.9839, 0.457], ["C", "2i", 0.0795, 0.3474, 0.8465], ["C", "2i", 0.1784, 0.4189, 0.1046], ["C", "2i", 0.1952, 0.9392, 0.9493], ["C", "2i", 0.1959, 0.4493, 0.9647], ["C", "2i", 0.2965, 0.0633, 0.0555], ["C", "2i", 0.3454, 0.0499, 0.7749], ["C", "2i", 0.4269, 0.1832, 0.0172], ["C", "2i", 0.4528, 0.1766, 0.8742], ["P", "2i", 0.2928, 0.584, 0.5393], ["O", "2i", 0.1063, 0.862, 0.4759], ["O", "2i", 0.1365, 0.0781, 0.378], ["O", "2i", 0.1583, 0.6047, 0.629], ["O", "2i", 0.253, 0.4229, 0.4621], ["O", "2i", 0.308, 0.6918, 0.4158], ["O", "2i", 0.4852, 0.6353, 0.6446]], "relaxed_in": "r²SCAN+rVV10", "starting_structure": "a measured one from the Crystallography Open Database"}, "values": {"gap_slope_with_pressure_meV_per_GPa": -124, "gap_slope_with_log_volume_eV": 2.53, "least_direct_gap_slope_with_log_volume_eV": 2.6, "log_moment_slope_with_log_volume": -0.01, "hydrostatic_bulk_modulus_GPa": 20.4}, "ground_state": {"method": "r²SCAN+rVV10", "program": "dft", "energy_above_hull_meV_per_atom": 183, "band_gap_eV": 1.39, "magnetic_order": "antiferromagnetic"}, "notes_on_the_results": {"notes": ["With 2% less and more volume (steps of 0.02 in ln V), and the shape and atoms relaxed, in the same magnetic order, the pressure changes by +0.43 and −0.38 GPa, which is a bulk modulus of 20.4 GPa. Each 1% of volume changes a by 0.44%, b by 0.12% and c by 0.35%, and the angles too.", "The r²SCAN+rVV10 gap changes by −51 meV when squeezed and by +51 meV when stretched, so dE/d ln V is 2.53 eV and dE/dP is −123.9 meV per GPa.", "The least direct gap changes by −52 meV when squeezed and by +52 meV when stretched, so its dE/d ln V is 2.60 eV and its dE/dP is −127.2 meV per GPa.", "The integral of the spin density's size, which is 0.16 μB per atom, changes by +0.02% when squeezed and by −0.02% when stretched, so d ln m/d ln V is −0.01."]}, "run_times": {"this_property": ["r²SCAN+rVV10 relaxation in a fixed cell, 11 runs (62 atoms, 60 k-points, spin-polarised): from 3.2 min (4 steps) to 8.8 min (10 steps) on 16 vCPUs, summing to 65 min.", "r²SCAN+rVV10 single point with band energies, 3 runs (62 atoms, 60 k-points, spin-polarised): from 2.4 min (bands at 66 k-points) to 2.9 min (bands at 67 k-points) on 16 vCPUs (AMD EPYC), summing to 7.7 min.", "Together these used 19 vCPU-hours."]}}